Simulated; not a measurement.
{"material": "amorphous Hf₀.₉La₀.₁O₁.₉₅ on Si", "family": "amorphous insulators on silicon, germanium and other cubic channels", "design": {"channel": "Si", "host": "Hf", "guest": "La", "share": 0.1, "nitrogen": 0}, "what": "one periodic stack of amorphous Hf₀.₉La₀.₁O₁.₉₅ and Si(001), with two interfaces", "formula": "Hf33La4O88Si88", "method": "A stack is periodic, with two abrupt interfaces on Si(001), and has no native oxide, interlayer, hydrogen or fixed charge. The insulator has just enough extra anions to take the electrons of the faces' cut bonds. The insulator was melted and quenched between the faces by the learned potential PET-MAD, with every mass set to 25 u, under restraints that keep the channel whole, its back bonds free of anions, the anions apart and the film unpolarised. Then r²SCAN relaxed it for up to about eight steps at one k-point, with the channel's inner planes held, and lined up the two sides by the potentials at their atoms. The insulator's edges are medians over 6 cells of the glass alone, which PET-MAD quenched and r²SCAN relaxed. They are from PBE0 with 1/ε∞ of exact exchange, in one snapshot of PET-MAD's zero-point and 300 K vibrations. The channel's edges are HSE06's at r²SCAN's lattice, with the valence edge raised as spin–orbit coupling raises r²SCAN's. The code is our DFT code, but for the channel's lattice and spin–orbit shift and the glass's ε∞, which are VASP's.", "check_against_measurements": {"summary": "This method failed its check, against internal photoemission from one group on 12 channels and photoemission from seven groups on silicon. Between channels, a change in the insulator's conduction edge over the channel's valence edge was 0.68 eV off (root mean square), where 0.5 was allowed and predicting no change gives 0.70. A change of insulator was 0.69 eV off for electrons, against 0.64, and 0.87 for holes, against 0.92. Without silica, both were about twice as far off as predicting no change. Against internal photoemission, the conduction edges of insulators other than silica lay 0.5 eV too low on silicon, on average, and 0.5 eV too high on germanium. Barriers for holes were 0.7 eV too high on average, and Al₂O₃'s and HfO₂'s on silicon 0.9 to 2.3 eV too high. Nine of the alloy channels weren't compared, SiGe among them. The channel's gap, which the barrier for electrons subtracts, is unchecked, as are the density, the permittivity and the bonds.", "properties": {}}, "caveats": ["The potential feels no long-range field, and it sets where the ions near the interface end up, and so the interface's dipole. Melting eight pairs again in r²SCAN moved their mean barriers by up to 0.7 eV, and the standard errors leave that out.", "A stack has a gap if r²SCAN gives it over 0.3 eV at its one k-point. The others are averaged in, and the mean is unsound if they are the majority.", "By our own rule, a cell is partly crystallised if its cations' strongest Bragg peak is over half a perfect crystal's. Glassy ones have 0.15 to 0.4 of it, and some lie between.", "The hybrid's gaps of these glasses can miss those of real films by about 2 eV either way. Silica's is 9.9 eV against a measured 8.9 (Afanas'ev and Stesmans, 2000)."], "against_photoemission": "This very pair wasn't compared. In the check's HfO₂ on Si, the insulator's conduction edge over the channel's valence edge is 0.65 eV below the median of 3 series of measurements (whose values span 0.1 eV), and the barrier for holes is 1.12 eV above the median of 6 series of measurements (whose values span 0.6 eV). In the check's Hf₀.₉Si₀.₁O₂ on Si, the insulator's conduction edge over the channel's valence edge is 0.25 eV below one group's measured value, and the barrier for holes is 0.63 eV above one group's measured value. This design may miss by another amount.", "this_stack": {"electron_barrier_ev": 1.606, "hole_barrier_ev": 3.354, "r2scan_gap_at_one_k_point_ev": 1.268}, "mean_of_all_stacks": {"electron_barrier_ev": 1.667, "hole_barrier_ev": 3.292, "percent_with_a_gap": 100.0}, "partly_crystallised": false, "strongest_bragg_peak_of_the_cations": 0.199, "mean_atom_of_the_channel_faces": {"bonds_to_insulator_anions": 2.0, "bonds_to_insulator_cations": 0.0, "bonds_along_the_face": 0.0, "share_with_under_four_bonds": 0.0}, "largest_force_left_ev_angstrom": 0.118, "quench_ps": 14.1, "structure_from_learned_potential": {"lattice_angstrom": [[10.88, 0.0, 0.0], [0.0, 10.88, 0.0], [0.0, 0.0, 30.996]], "sites_fractional": [["Si", 0.0206, 0.0188, 0.4352], ["Si", 0.2355, 0.2159, 0.4404], ["Si", 0.9766, 0.4732, 0.4471], ["Si", 0.2628, 0.7477, 0.435], ["Si", 0.4638, 0.9582, 0.4457], ["Si", 0.7704, 0.2668, 0.4364], ["Si", 0.5188, 0.5131, 0.4357], ["Si", 0.7306, 0.7142, 0.4389], ["Si", 0.1286, 0.3735, 0.4017], ["Si", 0.376, 0.1105, 0.3969], ["Si", 0.1277, 0.8714, 0.3942], ["Si", 0.3811, 0.6215, 0.3914], ["Si", 0.6281, 0.3725, 0.3935], ["Si", 0.8795, 0.1278, 0.393], ["Si", 0.6241, 0.8707, 0.4006], ["Si", 0.8782, 0.614, 0.397], ["Si", 0.0052, 0.2553, 0.3517], ["Si", 0.2495, 0.997, 0.3502], ["Si", 0.9986, 0.7461, 0.3524], ["Si", 0.247, 0.4968, 0.3526], ["Si", 0.4989, 0.2443, 0.3527], ["Si", 0.7467, 0.9989, 0.3534], ["Si", 0.5035, 0.7537, 0.3509], ["Si", 0.7515, 0.4982, 0.3503], ["Si", 0.125, 0.125, 0.3071], ["Si", 0.375, 0.375, 0.3071], ["Si", 0.125, 0.625, 0.3071], ["Si", 0.375, 0.875, 0.3071], ["Si", 0.625, 0.125, 0.3071], ["Si", 0.875, 0.375, 0.3071], ["Si", 0.625, 0.625, 0.3071], ["Si", 0.875, 0.875, 0.3071], ["Si", 0.0, 0.0, 0.2632], ["Si", 0.25, 0.25, 0.2632], ["Si", 0.0, 0.5, 0.2632], ["Si", 0.25, 0.75, 0.2632], ["Si", 0.5, 0.0, 0.2632], ["Si", 0.75, 0.25, 0.2632], ["Si", 0.5, 0.5, 0.2632], ["Si", 0.75, 0.75, 0.2632], ["Si", 0.125, 0.375, 0.2194], ["Si", 0.375, 0.125, 0.2194], ["Si", 0.125, 0.875, 0.2194], ["Si", 0.375, 0.625, 0.2194], ["Si", 0.625, 0.375, 0.2194], ["Si", 0.875, 0.125, 0.2194], ["Si", 0.625, 0.875, 0.2194], ["Si", 0.875, 0.625, 0.2194], ["Si", 0.0, 0.25, 0.1755], ["Si", 0.25, 0.0, 0.1755], ["Si", 0.0, 0.75, 0.1755], ["Si", 0.25, 0.5, 0.1755], ["Si", 0.5, 0.25, 0.1755], ["Si", 0.75, 0.0, 0.1755], ["Si", 0.5, 0.75, 0.1755], ["Si", 0.75, 0.5, 0.1755], ["Si", 0.125, 0.125, 0.1316], ["Si", 0.375, 0.375, 0.1316], ["Si", 0.125, 0.625, 0.1316], ["Si", 0.375, 0.875, 0.1316], ["Si", 0.625, 0.125, 0.1316], ["Si", 0.875, 0.375, 0.1316], ["Si", 0.625, 0.625, 0.1316], ["Si", 0.875, 0.875, 0.1316], ["Si", 0.0016, 0.9967, 0.0881], ["Si", 0.2461, 0.2564, 0.0892], ["Si", 0.9985, 0.5014, 0.086], ["Si", 0.2492, 0.75, 0.0866], ["Si", 0.505, 0.9969, 0.0861], ["Si", 0.7525, 0.2479, 0.0863], ["Si", 0.5006, 0.4989, 0.089], ["Si", 0.7468, 0.7532, 0.0854], ["Si", 0.1296, 0.3826, 0.0418], ["Si", 0.3746, 0.1306, 0.049], ["Si", 0.1158, 0.8662, 0.0421], ["Si", 0.3839, 0.6285, 0.0449], ["Si", 0.6198, 0.3717, 0.0448], ["Si", 0.8875, 0.1267, 0.0432], ["Si", 0.6303, 0.8817, 0.0363], ["Si", 0.8649, 0.6175, 0.0417], ["Si", 0.0377, 0.2287, 0.999], ["Si", 0.2369, 0.0178, 0.0092], ["Si", 0.9608, 0.7616, 0.9968], ["Si", 0.2745, 0.496, 0.9992], ["Si", 0.467, 0.2747, 0.0027], ["Si", 0.7812, 0.9999, 0.9946], ["Si", 0.5289, 0.7192, 0.9971], ["Si", 0.7252, 0.5012, 0.9975], ["O", 0.7402, 0.1401, 0.6108], ["O", 0.2302, 0.4694, 0.5551], ["O", 0.9646, 0.9642, 0.5765], ["O", 0.332, 0.4218, 0.6835], ["O", 0.7853, 0.879, 0.8928], ["La", 0.393, 0.2367, 0.7322], ["O", 0.5035, 0.044, 0.8761], ["Hf", 0.8991, 0.6954, 0.7848], ["O", 0.2751, 0.8207, 0.7823], ["O", 0.703, 0.1926, 0.4749], ["O", 0.3052, 0.9579, 0.9677], ["O", 0.1911, 0.3664, 0.8551], ["Hf", 0.0176, 0.7931, 0.61], ["Hf", 0.211, 0.9938, 0.9147], ["O", 0.8442, 0.3071, 0.7761], ["O", 0.8658, 0.37, 0.4603], ["O", 0.9483, 0.4493, 0.6022], ["Hf", 0.6848, 0.9703, 0.7666], ["O", 0.3945, 0.8444, 0.6863], ["O", 0.6738, 0.9311, 0.6999], ["O", 0.5329, 0.6297, 0.7098], ["O", 0.2338, 0.5573, 0.9526], ["Hf", 0.6989, 0.6548, 0.5886], ["O", 0.4548, 0.7441, 0.9529], ["O", 0.4226, 0.5311, 0.8846], ["O", 0.3037, 0.2162, 0.5881], ["O", 0.3151, 0.9908, 0.5583], ["O", 0.5085, 0.2193, 0.9571], ["O", 0.9908, 0.285, 0.9529], ["O", 0.6619, 0.2281, 0.8844], ["Hf", 0.3804, 0.1452, 0.5349], ["Hf", 0.3375, 0.474, 0.8311], ["Hf", 0.8154, 0.2612, 0.9227], ["O", 0.4485, 0.6047, 0.7888], ["Hf", 0.1722, 0.5147, 0.7286], ["O", 0.9128, 0.9248, 0.6576], ["O", 0.6217, 0.616, 0.451], ["Hf", 0.5012, 0.4854, 0.6643], ["O", 0.9284, 0.6842, 0.6555], ["O", 0.1757, 0.8892, 0.6318], ["Hf", 0.5758, 0.2202, 0.6234], ["O", 0.7936, 0.6237, 0.7242], ["Hf", 0.43, 0.8413, 0.5409], ["O", 0.2673, 0.4088, 0.7697], ["Hf", 0.4794, 0.215, 0.8944], ["O", 0.5668, 0.7149, 0.5488], ["Hf", 0.9116, 0.2164, 0.826], ["O", 0.5097, 0.3852, 0.607], ["O", 0.0803, 0.1564, 0.6252], ["La", 0.0738, 0.4602, 0.9026], ["Hf", 0.4304, 0.9394, 0.8226], ["O", 0.8356, 0.8464, 0.7533], ["Hf", 0.6249, 0.578, 0.7654], ["O", 0.078, 0.1718, 0.8108], ["Hf", 0.7181, 0.2846, 0.733], ["O", 0.6008, 0.4061, 0.7568], ["O", 0.9589, 0.9649, 0.4781], ["Hf", 0.8779, 0.4936, 0.6628], ["O", 0.3691, 0.3827, 0.9884], ["O", 0.7907, 0.0705, 0.8095], ["O", 0.8722, 0.8803, 0.9804], ["O", 0.185, 0.6617, 0.4678], ["Hf", 0.5385, 0.9052, 0.6554], ["O", 0.9939, 0.7768, 0.8394], ["O", 0.3215, 0.7019, 0.5379], ["O", 0.3648, 0.1009, 0.7935], ["Hf", 0.1548, 0.6238, 0.5302], ["Hf", 0.244, 0.1852, 0.835], ["O", 0.0592, 0.4538, 0.6838], ["Hf", 0.9172, 0.0754, 0.621], ["O", 0.0516, 0.7695, 0.5428], ["O", 0.4553, 0.4555, 0.4774], ["O", 0.0501, 0.607, 0.7651], ["O", 0.6217, 0.9222, 0.8255], ["O", 0.3821, 0.7921, 0.8591], ["Hf", 0.3949, 0.741, 0.7427], ["O", 0.8197, 0.3304, 0.6821], ["O", 0.8679, 0.2415, 0.5467], ["La", 0.1835, 0.3838, 0.6218], ["O", 0.9073, 0.3552, 0.8733], ["Hf", 0.9536, 0.8367, 0.9043], ["O", 0.1434, 0.1236, 0.987], ["O", 0.4127, 0.5977, 0.6239], ["O", 0.6323, 0.6144, 0.9841], ["O", 0.2339, 0.9804, 0.8487], ["La", 0.4487, 0.5081, 0.547], ["Hf", 0.8027, 0.7921, 0.6879], ["O", 0.5087, 0.8748, 0.7633], ["O", 0.3654, 0.8426, 0.4604], ["O", 0.4803, 0.0692, 0.635], ["O", 0.3019, 0.2329, 0.4871], ["O", 0.1236, 0.1195, 0.4503], ["Hf", 0.7202, 0.1376, 0.535], ["O", 0.726, 0.5003, 0.5494], ["Hf", 0.1871, 0.7866, 0.8372], ["O", 0.2805, 0.1422, 0.6811], ["O", 0.1506, 0.6565, 0.6089], ["O", 0.7689, 0.4183, 0.9568], ["O", 0.8727, 0.1246, 0.8817], ["O", 0.7381, 0.9634, 0.5362], ["Hf", 0.7092, 0.0302, 0.8706], ["O", 0.9817, 0.7007, 0.9483], ["O", 0.2094, 0.6075, 0.8531], ["O", 0.2854, 0.1628, 0.8986], ["Hf", 0.2481, 0.068, 0.6261], ["O", 0.7534, 0.0915, 0.9541], ["O", 0.8004, 0.7501, 0.4827], ["Hf", 0.2959, 0.7344, 0.64], ["O", 0.0348, 0.9881, 0.9199], ["O", 0.7, 0.5345, 0.6404], ["Hf", 0.8865, 0.8605, 0.5231], ["O", 0.8503, 0.7395, 0.5762], ["O", 0.6726, 0.7835, 0.6381], ["Hf", 0.8825, 0.4204, 0.5434], ["O", 0.7528, 0.6228, 0.8091], ["O", 0.4844, 0.0017, 0.4969], ["O", 0.1818, 0.8018, 0.9041], ["O", 0.0052, 0.5092, 0.4998], ["O", 0.2581, 0.6612, 0.7023], ["O", 0.4134, 0.3033, 0.8406], ["O", 0.5517, 0.1927, 0.555], ["Hf", 0.3438, 0.6751, 0.9097], ["O", 0.4301, 0.8369, 0.6059], ["O", 0.5633, 0.2997, 0.6821], ["O", 0.6218, 0.1332, 0.746]]}, "structure_after_r2scan": {"lattice_angstrom": [[10.88, 0.0, 0.0], [0.0, 10.88, 0.0], [0.0, 0.0, 30.996]], "sites_fractional": [["Si", 0.0202, 0.0223, 0.4348], ["Si", 0.2315, 0.2197, 0.4398], ["Si", 0.9713, 0.4769, 0.4457], ["Si", 0.2628, 0.7531, 0.4342], ["Si", 0.4616, 0.9647, 0.4451], ["Si", 0.7674, 0.2696, 0.4352], ["Si", 0.5183, 0.5156, 0.4353], ["Si", 0.7278, 0.7173, 0.4387], ["Si", 0.1257, 0.3768, 0.4017], ["Si", 0.3733, 0.115, 0.3969], ["Si", 0.1263, 0.8748, 0.3942], ["Si", 0.3799, 0.6237, 0.3917], ["Si", 0.6259, 0.3749, 0.393], ["Si", 0.8787, 0.1301, 0.393], ["Si", 0.6222, 0.8746, 0.401], ["Si", 0.8754, 0.6185, 0.3966], ["Si", 0.0049, 0.2561, 0.3514], ["Si", 0.2496, 0.998, 0.35], ["Si", 0.9991, 0.7473, 0.352], ["Si", 0.2469, 0.4981, 0.3524], ["Si", 0.4986, 0.245, 0.3521], ["Si", 0.7468, 0.9999, 0.3532], ["Si", 0.5034, 0.7546, 0.3509], ["Si", 0.7514, 0.499, 0.35], ["Si", 0.125, 0.125, 0.3071], ["Si", 0.375, 0.375, 0.3071], ["Si", 0.125, 0.625, 0.3071], ["Si", 0.375, 0.875, 0.3071], ["Si", 0.625, 0.125, 0.3071], ["Si", 0.875, 0.375, 0.3071], ["Si", 0.625, 0.625, 0.3071], ["Si", 0.875, 0.875, 0.3071], ["Si", 0.0, 0.0, 0.2632], ["Si", 0.25, 0.25, 0.2632], ["Si", 0.0, 0.5, 0.2632], ["Si", 0.25, 0.75, 0.2632], ["Si", 0.5, 0.0, 0.2632], ["Si", 0.75, 0.25, 0.2632], ["Si", 0.5, 0.5, 0.2632], ["Si", 0.75, 0.75, 0.2632], ["Si", 0.125, 0.375, 0.2194], ["Si", 0.375, 0.125, 0.2194], ["Si", 0.125, 0.875, 0.2194], ["Si", 0.375, 0.625, 0.2194], ["Si", 0.625, 0.375, 0.2194], ["Si", 0.875, 0.125, 0.2194], ["Si", 0.625, 0.875, 0.2194], ["Si", 0.875, 0.625, 0.2194], ["Si", 0.0, 0.25, 0.1755], ["Si", 0.25, 0.0, 0.1755], ["Si", 0.0, 0.75, 0.1755], ["Si", 0.25, 0.5, 0.1755], ["Si", 0.5, 0.25, 0.1755], ["Si", 0.75, 0.0, 0.1755], ["Si", 0.5, 0.75, 0.1755], ["Si", 0.75, 0.5, 0.1755], ["Si", 0.125, 0.125, 0.1316], ["Si", 0.375, 0.375, 0.1316], ["Si", 0.125, 0.625, 0.1316], ["Si", 0.375, 0.875, 0.1316], ["Si", 0.625, 0.125, 0.1316], ["Si", 0.875, 0.375, 0.1316], ["Si", 0.625, 0.625, 0.1316], ["Si", 0.875, 0.875, 0.1316], ["Si", 0.0013, 0.9966, 0.0881], ["Si", 0.2463, 0.2563, 0.089], ["Si", 0.9983, 0.5017, 0.0862], ["Si", 0.2485, 0.7505, 0.0867], ["Si", 0.5045, 0.9973, 0.0863], ["Si", 0.7518, 0.2484, 0.0867], ["Si", 0.4995, 0.4992, 0.0891], ["Si", 0.7464, 0.7535, 0.0854], ["Si", 0.1285, 0.3829, 0.0416], ["Si", 0.3747, 0.1303, 0.0486], ["Si", 0.1154, 0.8661, 0.0417], ["Si", 0.3819, 0.6291, 0.0449], ["Si", 0.6186, 0.3711, 0.0449], ["Si", 0.886, 0.1273, 0.0437], ["Si", 0.6287, 0.8817, 0.0362], ["Si", 0.865, 0.6182, 0.0418], ["Si", 0.0364, 0.2274, 0.9996], ["Si", 0.2361, 0.0178, 0.0092], ["Si", 0.9598, 0.7628, 0.9967], ["Si", 0.2741, 0.4962, 0.9994], ["Si", 0.4657, 0.2755, 0.0027], ["Si", 0.7808, 0.0001, 0.9954], ["Si", 0.5271, 0.7186, 0.9976], ["Si", 0.7236, 0.5024, 0.9986], ["O", 0.7365, 0.1485, 0.6102], ["O", 0.2262, 0.4791, 0.5539], ["O", 0.9593, 0.9712, 0.5759], ["O", 0.3237, 0.4309, 0.6823], ["O", 0.7801, 0.8835, 0.8923], ["La", 0.3871, 0.2422, 0.731], ["O", 0.4983, 0.0517, 0.8749], ["Hf", 0.8948, 0.7023, 0.7833], ["O", 0.2735, 0.8266, 0.7831], ["O", 0.6967, 0.1957, 0.4732], ["O", 0.3036, 0.9594, 0.9671], ["O", 0.1873, 0.3721, 0.856], ["Hf", 0.0112, 0.7991, 0.6096], ["Hf", 0.2066, 0.9985, 0.9152], ["O", 0.8406, 0.3125, 0.776], ["O", 0.86, 0.375, 0.4602], ["O", 0.9406, 0.458, 0.5993], ["Hf", 0.6801, 0.9769, 0.7663], ["O", 0.392, 0.851, 0.6861], ["O", 0.6654, 0.9355, 0.7], ["O", 0.5279, 0.633, 0.71], ["O", 0.2332, 0.558, 0.9526], ["Hf", 0.6917, 0.6655, 0.5878], ["O", 0.4538, 0.7438, 0.9529], ["O", 0.4201, 0.5348, 0.8835], ["O", 0.2948, 0.2245, 0.5872], ["O", 0.3085, 1.0, 0.5579], ["O", 0.5071, 0.2207, 0.9568], ["O", 0.9875, 0.2834, 0.9536], ["O", 0.6578, 0.2324, 0.8851], ["Hf", 0.3738, 0.1541, 0.5342], ["Hf", 0.3315, 0.4785, 0.8308], ["Hf", 0.8111, 0.2611, 0.9242], ["O", 0.4423, 0.6104, 0.7886], ["Hf", 0.167, 0.5206, 0.7268], ["O", 0.907, 0.9316, 0.6572], ["O", 0.6196, 0.6188, 0.4514], ["Hf", 0.4946, 0.4953, 0.6634], ["O", 0.9204, 0.6906, 0.6551], ["O", 0.1689, 0.8974, 0.6312], ["Hf", 0.5744, 0.2318, 0.6231], ["O", 0.7864, 0.6348, 0.7248], ["Hf", 0.4223, 0.8513, 0.5396], ["O", 0.261, 0.4147, 0.7687], ["Hf", 0.4755, 0.2218, 0.8942], ["O", 0.5588, 0.7256, 0.5485], ["Hf", 0.9051, 0.2219, 0.8266], ["O", 0.5015, 0.3945, 0.6062], ["O", 0.0722, 0.1643, 0.625], ["La", 0.0681, 0.4616, 0.9049], ["Hf", 0.4246, 0.9439, 0.8221], ["O", 0.8322, 0.8565, 0.7531], ["Hf", 0.6203, 0.5864, 0.7665], ["O", 0.0721, 0.1773, 0.8126], ["Hf", 0.7136, 0.2943, 0.7332], ["O", 0.5993, 0.4145, 0.7588], ["O", 0.9556, 0.9682, 0.4773], ["Hf", 0.8735, 0.5, 0.6595], ["O", 0.3687, 0.3836, 0.9879], ["O", 0.7837, 0.0779, 0.8095], ["O", 0.8727, 0.8824, 0.98], ["O", 0.1839, 0.6687, 0.4673], ["Hf", 0.5329, 0.9151, 0.6543], ["O", 0.9894, 0.7827, 0.8389], ["O", 0.3136, 0.7124, 0.5381], ["O", 0.3582, 0.106, 0.7921], ["Hf", 0.1493, 0.6318, 0.5288], ["Hf", 0.2398, 0.1889, 0.8352], ["O", 0.0528, 0.4615, 0.6821], ["Hf", 0.9109, 0.0812, 0.6203], ["O", 0.0438, 0.7742, 0.5428], ["O", 0.4566, 0.4574, 0.4775], ["O", 0.0463, 0.6144, 0.7636], ["O", 0.6162, 0.9282, 0.8249], ["O", 0.3796, 0.7984, 0.8597], ["Hf", 0.3897, 0.7472, 0.7424], ["O", 0.8136, 0.3408, 0.6817], ["O", 0.8552, 0.2519, 0.5449], ["La", 0.1789, 0.3945, 0.62], ["O", 0.9033, 0.3572, 0.8745], ["Hf", 0.9478, 0.84, 0.9041], ["O", 0.1414, 0.1222, 0.9865], ["O", 0.4088, 0.6102, 0.6236], ["O", 0.6307, 0.6147, 0.9844], ["O", 0.2313, 0.986, 0.8489], ["La", 0.4449, 0.5188, 0.5456], ["Hf", 0.7957, 0.8004, 0.6876], ["O", 0.5054, 0.8778, 0.763], ["O", 0.3648, 0.8476, 0.4605], ["O", 0.4799, 0.0825, 0.636], ["O", 0.2972, 0.2423, 0.4866], ["O", 0.1226, 0.1215, 0.4517], ["Hf", 0.7106, 0.1443, 0.5334], ["O", 0.7163, 0.5091, 0.549], ["Hf", 0.1819, 0.7917, 0.8376], ["O", 0.275, 0.1474, 0.6803], ["O", 0.1446, 0.6634, 0.6095], ["O", 0.7685, 0.4196, 0.9579], ["O", 0.8666, 0.1271, 0.8817], ["O", 0.7333, 0.9707, 0.5356], ["Hf", 0.7033, 0.0347, 0.8704], ["O", 0.979, 0.7024, 0.9478], ["O", 0.2069, 0.6133, 0.8529], ["O", 0.2815, 0.168, 0.8987], ["Hf", 0.2381, 0.0771, 0.625], ["O", 0.7509, 0.092, 0.955], ["O", 0.7963, 0.7522, 0.4832], ["Hf", 0.2904, 0.7454, 0.6395], ["O", 0.0301, 0.9914, 0.9183], ["O", 0.6941, 0.5439, 0.6394], ["Hf", 0.8809, 0.8672, 0.5221], ["O", 0.8432, 0.7486, 0.5762], ["O", 0.6659, 0.7919, 0.6374], ["Hf", 0.8719, 0.4291, 0.5404], ["O", 0.7529, 0.6269, 0.8093], ["O", 0.4807, 0.0102, 0.4966], ["O", 0.1791, 0.8067, 0.904], ["O", 0.9998, 0.5167, 0.498], ["O", 0.2522, 0.6698, 0.702], ["O", 0.4075, 0.3071, 0.8397], ["O", 0.5448, 0.2008, 0.5552], ["Hf", 0.342, 0.6784, 0.9094], ["O", 0.4229, 0.8498, 0.6052], ["O", 0.5585, 0.3134, 0.682], ["O", 0.6195, 0.1412, 0.7447]]}, "definitions": "The barrier for holes is the channel's valence edge less the insulator's, and that for electrons is the insulator's conduction edge less the channel's. By our own rule, the glass's valence edge passes over one filled level for every 20 anions, which in oxides usually puts it 0.2 to 0.7 eV under the highest, and with nitrogen can put it further. Its conduction edge passes over up to as many empty levels that are spread over fewer than ten atoms.", "run_times": ["r²SCAN and HSE06 on the channel's crystal in our DFT code (8 atoms): 26 s on 16 vCPUs (Intel Xeon).", "melt, quench and vibrations of the glass with PET-MAD, 6 runs (106 atoms): 1,339 to 1,938 s each on 4 vCPUs (AMD EPYC).", "r²SCAN relaxation of the glass in our DFT code, 6 runs (106 atoms): 173 to 441 s each on 16 vCPUs (AMD EPYC, Intel Xeon).", "levels of the glass in our DFT code, once with HSE06 and twice with dielectric-dependent PBE0, 6 runs (106 atoms): 516 to 2,639 s each on 16 vCPUs (AMD EPYC, Intel Xeon).", "melt and quench of the insulator on the channel with PET-MAD, 10 runs (213 atoms): 608 to 1,658 s each on 16 vCPUs (AMD EPYC, Intel Xeon).", "r²SCAN relaxation of the stack in our DFT code, 10 runs (213 atoms): 136 to 218 s each on 16 vCPUs (AMD EPYC)."]}